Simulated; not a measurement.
{"formula": "Au", "space_group": "Fm-3m", "property": "relaxed structure and ground state", "method": {"name": "r²SCAN+D4", "program": "dft", "in_general": "The crystal is relaxed with density functional theory in a plane-wave PAW code, using r²SCAN+D4, with spin. That is r²SCAN, a meta-GGA functional, with the D4 correction for dispersion forces. DFT starts from a learned potential's guess (PET-MAD or PET-OMat) where that lies near the starting structure, and from the starting structure too where the guess goes far. A few collinear magnetic orders are tried wherever a moment survives, and the relaxation keeps the starting symmetry unless such an order lowers it. All this is at 0 K, for perfectly ordered crystals, without zero-point energy, spin–orbit coupling or a Hubbard U. D4 adds an attraction between pairs of atoms, whose strength goes by their elements, their numbers of neighbours and their estimated charges, and a term for triples. For many elements the pairs' strength can change abruptly with the number of neighbours, which put steps of up to 40 meV per atom in the energies of their measured crystals as we scaled the cells. Such steps turned up with Be, Na, Mg, K, Ca, Cr, Mn, Fe, Co, Ni, Rb, Sr, Tc, Ru, Pd, In, Sn, Cs, Ba, Eu, Re, Os, Tl and Pb, though seldom with some of them. Smaller ones, of up to about 7 meV per atom, also turned up with some of the other elements, most often Mo and W."}, "values": {"volume_Å3_per_atom": 17.34, "density_g_per_cm3": 18.86, "formation_energy_eV_per_atom": 0.0, "band_gap_eV": 0.0, "magnetic_order": "none"}, "structure": {"cell": {"a": 4.109}, "sites": [["Au", "4a", 0, 0, 0]], "relaxed_in": "r²SCAN+D4", "starting_structure": "a measured one from the Crystallography Open Database", "before_relaxation": {"space_group": "Fm-3m", "cell": {"a": 4.072}, "sites": [["Au", "4a", 0, 0, 0]]}}, "measured": ["Measured at 293 K: a = 4.072 Å (Suh et al., Journal of Materials Science, 1988; COD 9013035). The relaxed volume is 2.8% larger."], "notes_on_the_results": {"notes": ["Relaxed Au: space group Fm-3m, 1 atom in the primitive cell, 17.34 Å³ per atom, 18.86 g/cm³", "Neighbours: Au has 12 Au at 2.91 Å [cuboctahedron].", "Formation energy: 0.000 eV per atom, from fcc Au (space group Fm-3m).", "Magnetism: no moments. No lower state came from starting with parallel spins.", "Band gap (r²SCAN+D4): none, so it is a metal. The density of states at the Fermi level, averaged over about 0.1 eV, is 0.27 per eV per atom."]}, "run_times": {"this_calculation": ["r²SCAN+D4 single point, 3 runs (1 atom): from 1 s (15×15×15 k-mesh, light settings) to 3 s (8×8×8 k-mesh, spin-polarised) on 4 vCPUs (Intel Xeon), summing to 6 s.", "r²SCAN+D4 relaxation, 2 runs (1 atom): 5 s (17×17×17 k-mesh, 5 steps) and 11 s (23×23×23 k-mesh, 4 steps) on 4 vCPUs (Intel Xeon).", "r²SCAN+D4 single point with band energies (1 atom, 14×14×14 k-mesh, bands at 345 k-points): 2 s on 4 vCPUs (Intel Xeon).", "Together these used 96 vCPU-seconds."]}}